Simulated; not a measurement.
{"formula": "PbGaBrCl4", "space_group": "C2/m", "property": "spin–orbit splittings at the band edges", "method": {"name": "r²SCAN with spin–orbit coupling", "program": "dft", "known_error": "In our tests on 11 semiconductors with no atom heavier than tellurium, r²SCAN's split-off energies were typically 5% under the measured ones (in Carrier and Wei, arXiv:cond-mat/0403409), while its gaps are usually too narrow, and its spin splittings have had only one test against measurement (Sakano et al., arXiv:1205.3005)."}, "notes": ["The bands, and so the gap, were made self-consistent with spin–orbit coupling, with no atom moved.", "The crystal has an inversion, which with time reversal keeps every level twofold, so no band's spins are split.", "Coordinates of k are in the reciprocal axes of the conventional cell.", "The remaining notes are on the crystal's structure and ground state.", "Without spin–orbit coupling, the gap in r²SCAN+rVV10 of a halide of Tl or Pb is typically about 10% too narrow.", "With spin–orbit coupling a gap in r²SCAN+rVV10 is usually too narrow, so it needn't be nearer the real one than the gap without."], "values": {"r²SCAN_gap_without_the_coupling_eV": 3.86, "r²SCAN_gap_with_the_coupling_eV": 3.42, "valence_top_at": "zone-boundary point k = (0.5, 0.5, −0.5)", "conduction_bottom_at": "near k = (0, 0.54, 0.5)", "valence_spin_splitting_meV": 0, "valence_spin_splitting_coefficient_α_eV_Å": 0, "conduction_spin_splitting_meV": 0, "conduction_spin_splitting_coefficient_α_eV_Å": 0}, "structure": {"cell": {"a": 11.52, "b": 9.194, "c": 9.511, "beta": 112.37}, "sites": [["Pb", "4i", 0.0629, 0, 0.2388], ["Ga", "4i", 0.3556, 0, 0.6519], ["Br", "4i", 0.1734, 0, 0.0205], ["Cl", "4i", 0.1583, 0, 0.6242], ["Cl", "4i", 0.3439, 0, 0.4173], ["Cl", "8j", 0.0372, 0.3165, 0.2144]], "relaxed_in": "r²SCAN+rVV10", "starting_structure": "a calculated one from the Alexandria database"}, "ground_state": {"method": "r²SCAN+rVV10", "program": "dft", "energy_above_hull_meV_per_atom": 43, "magnetic_order": "none"}, "notes_on_the_results": {"notes": ["Without the coupling, the valence edge at the zone-boundary point k = (0.5, 0.5, −0.5) has three levels within 393 meV. With it, the second pair of levels there lies 278 meV lower than the first, and the third 491 meV lower. The closest fit to one threefold level has a split-off energy of 242 meV. That doesn't count as a value, since levels so far apart may be unrelated, and fit by chance.", "Without the coupling, the conduction edge isn't a threefold level that lies clear of the other bands, so it gets no split-off energy."]}, "run_times": {"this_property": ["r²SCAN single point (14 atoms, 18 k-points): 14 s on 4 vCPUs (Intel Xeon).", "r²SCAN single point (14 atoms, 100 k-points): 9 s on 16 vCPUs (Intel Xeon).", "r²SCAN single point with band energies, 3 runs (14 atoms, 18 k-points): from 11 s (bands at 74 k-points) to 12 s (bands at 80 k-points) on 16 vCPUs (Intel Xeon), summing to 34 s.", "r²SCAN+SOC single point with band energies (14 atoms, 18 k-points, with a search for the band edges over many further k-points): 19 s on 16 vCPUs (Intel Xeon).", "Together these used 17 vCPU-minutes."]}}